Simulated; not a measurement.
{"formula": "C8H11N4NaO8", "space_group": "P-1", "property": "Bader charges", "method": {"name": "r²SCAN+rVV10, with Bader's analysis of the density", "program": "our DFT code", "known_error": "In our tests on over 100 crystals, our DFT code's and VASP's mean charges of an element differed by 0.01 e in the median, and by about 0.3 e at most, in perchlorates, where our DFT code's match a calculation with all the electrons."}, "notes": ["Sites are numbered by element in the order of the structure's list, and are given only where an element's atoms differ by 0.05 e or more.", "A Bader charge is not an oxidation state: in a salt it's usually smaller, and in an alloy it also counts how the atoms share the space.", "Our own script averages the atoms' charges, and gives any maximum of the density on a bond between two like atoms of a non-metal or metalloid to those atoms.", "The remaining notes are on the crystal's structure and ground state.", "The gap in r²SCAN+rVV10 is typically 20 to 30% too narrow, by our tests."], "values": {"mean_charges_e": {"Na": 0.9, "C": 1.2, "O": -1.26, "N": -1.35, "H": 0.46}, "charges_of_unlike_sites_e": {"C1": 2.0, "C2": -0.01, "C3": 1.31, "C4": 1.27, "C5": 1.52, "C6": 2.04, "C7": -0.07, "C8": 1.52, "H1": 0.61, "H2": 0.63, "H3": 0.63, "H4": 0.55, "H5": 0.19, "H6": 0.08, "H7": 0.54, "H8": 0.52, "H9": 0.61, "H10": 0.52, "H11": 0.13}, "mean_basin_volumes_Å3": {"Na": 8.3, "C": 6.3, "O": 17.9, "N": 12.8, "H": 3.1}}, "structure": {"cell": {"a": 6.199, "b": 9.848, "c": 10.273, "alpha": 69.93, "beta": 80.61, "gamma": 80.77}, "sites": [["Na", "2i", 0.1722, 0.3441, 0.0928], ["C", "2i", 0.1961, 0.1296, 0.8928], ["C", "2i", 0.2325, 0.697, 0.4566], ["C", "2i", 0.2343, 0.5458, 0.5192], ["C", "2i", 0.2728, 0.7575, 0.3116], ["C", "2i", 0.2857, 0.0984, 0.665], ["C", "2i", 0.3107, 0.516, 0.2898], ["C", "2i", 0.3252, 0.9379, 0.7338], ["C", "2i", 0.3541, 0.8897, 0.8845], ["O", "2i", 0.1242, 0.1375, 0.3027], ["O", "2i", 0.1195, 0.2083, 0.9622], ["O", "2i", 0.1953, 0.5513, 0.8815], ["O", "2i", 0.2028, 0.4773, 0.6484], ["O", "2i", 0.2782, 0.8919, 0.2422], ["O", "2i", 0.3066, 0.1544, 0.5374], ["O", "2i", 0.3441, 0.4362, 0.2169], ["O", "2i", 0.441, 0.7683, 0.9461], ["N", "2i", 0.2169, 0.1815, 0.7493], ["N", "2i", 0.2696, 0.9854, 0.9546], ["N", "2i", 0.2741, 0.4628, 0.4311], ["N", "2i", 0.3101, 0.6629, 0.2347], ["H", "2i", 0.1723, 0.1412, 0.3864], ["H", "2i", 0.1842, 0.0413, 0.2954], ["H", "2i", 0.2019, 0.5289, 0.7947], ["H", "2i", 0.1948, 0.2953, 0.7054], ["H", "2i", 0.1776, 0.8921, 0.7259], ["H", "2i", 0.2022, 0.7661, 0.5212], ["H", "2i", 0.2723, 0.9509, 0.0626], ["H", "2i", 0.2792, 0.3518, 0.4731], ["H", "2i", 0.335, 0.5873, 0.8739], ["H", "2i", 0.3505, 0.7031, 0.1287], ["H", "2i", 0.4625, 0.8908, 0.6761]], "relaxed_in": "r²SCAN+rVV10", "starting_structure": "a measured one from the Crystallography Open Database"}, "ground_state": {"method": "r²SCAN+rVV10", "program": "our DFT code", "energy_above_hull_meV_per_atom": 78, "magnetic_order": "none"}, "notes_on_the_results": {"notes": ["The remaining notes are on the crystal's structure and ground state.", "Its volume ends 5% smaller than in the measured structure from which it began. The calculation leaves out thermal and zero-point expansion."]}, "run_times": {"this_property": ["Our DFT code, r²SCAN+rVV10 single point with Bader charges (64 atoms, 72 k-points): 38 s on 16 vCPUs (AMD EPYC)."]}}